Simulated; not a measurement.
{"formula": "ZnGeO3", "space_group": "R3c", "property": "point defect", "of": {"defect": "interstitial O"}, "method": {"name": "r²SCAN supercell at one k-point, searched from several starting structures in PBEsol, corrected for its size, and set against HSE06's band edges", "program": "VASP 6.6.1, with our DFT code for the band edges and the permittivity, and pydefect 0.10.1 for the correction"}, "notes": ["Charges from +2 to −2 were calculated, in a supercell of 80 atoms whose images lie 10.0 Å apart. There, at one mean-value k-point, away from Γ, VASP relaxed 16 defect structures with PBEsol, and then, with r²SCAN, the best at each charge that the defect held. A relaxation stops, often at its first step in the second functional, once it is predicted to gain under 4 meV more in the first or 8 meV in the second, and that gain is counted. One that runs out of steps may have up to 50 meV left. The size correction (after Kumagai and Oba) uses a static permittivity of 14 to 26 by axis.", "The remaining notes are on the crystal's structure and ground state.", "The gap of an oxide of Zn, Cd, In or tetravalent Sn in r²SCAN is often half the real one."], "caution": "Some of these results are doubtful; see the notes after them.", "structure": {"cell": {"a": 5.016, "c": 13.051}, "sites": [["Zn", "6a", 0, 0, 0], ["Ge", "6a", 0, 0, 0.2238], ["O", "18b", 0.0542, 0.345, 0.2967]], "relaxed_in": "r²SCAN", "starting_structure": "a calculated one from the Open Quantum Materials Database"}, "values": {"host_band_gap_eV": 3.68, "stable_charges": [2, 1, 0, -2], "transition_levels": [{"charges": "+2/+1", "above_valence_band_eV": 0.71, "below_conduction_band_eV": 2.96}, {"charges": "+1/0", "above_valence_band_eV": 1.06, "below_conduction_band_eV": 2.62}, {"charges": "0/-2", "above_valence_band_eV": 3.2, "below_conduction_band_eV": 0.48}], "formation_energy_with_fermi_level_at_valence_band_top_eV": {"+2": 2.46, "+1": 3.17, "0": 4.23, "-1": 7.83, "-2": 10.62}, "formation_energy_with_fermi_level_in_mid_gap_eV": 4.23, "growth_for_these_energies": {"favours_the_defect": "most", "chemical_potentials_from_elements_at_0_K_eV": {"O": -1.1}, "in_equilibrium_with": ["the phases into which the crystal would decompose, in its place", "O₂ gas at 1000 K and 1 bar"]}, "opposite_growth": {"chemical_potentials_from_elements_at_0_K_eV": {"O": -2.73}, "in_equilibrium_with": ["the phases into which the crystal would decompose, in its place", "elemental Ge", "solid GeO₂ from the Materials Project"], "adds_to_formation_energy_eV": 1.63}, "unpaired_electrons": {"+2": 0, "+1": 1, "0": 0, "-2": 0}, "capture_of_a_carrier": {"charge_before": 1, "captures": "electron", "zero_phonon_line_eV": 2.62, "relaxation_energy_eV": 1.57, "mean_phonon_energy_meV": 55, "huang_rhys_factor": 28.3, "classical_barrier_to_nonradiative_capture_eV": 0.18, "emission_peak_if_radiative_eV": 1.05, "emission_width_at_300_K_eV": 0.78}}, "ground_state": {"method": "r²SCAN", "program": "our DFT code", "energy_above_hull_meV_per_atom": 81, "magnetic_order": "none"}, "notes_on_the_results": {"notes": ["Aligned by the mean electrostatic potential, HSE06's valence-band top lies 0.96 eV below r²SCAN's, and its conduction-band bottom 0.30 eV above r²SCAN's, whose gap is 2.42 eV with the supercell's settings. Unless it is said below, a deep level stays put while those edges move, so its depth changes by that edge's shift.", "The level (0/−2) takes more than one electron at once (negative U), and there the charge −1 lies 0.40 eV higher.", "At a charge of −2, it has 2 Ge at 1.91 to 1.95 Å, 2 Zn at 1.97 to 2.05 Å and 3 O at 2.22 to 2.26 Å, and 2 O atoms have moved 0.6 to 0.8 Å away from it. At a charge of 0, it has 1 O at 1.46 Å. At a charge of +1, with one unpaired electron and 57% of the atoms' spin on two O, it has 1 O at 1.36 Å. At a charge of +2, it has 1 O at 1.34 Å.", "These energies put the crystal 81 meV per atom above its competing phases of other formulas, so it is taken as level with them, which narrows the chemical potentials' range or fixes them. From its element at 0 K, whatever else that would form, it costs 1.10 eV less.", "At a charge of +1 the defect can capture an electron from the conduction-band bottom, which frees 2.62 eV. The atoms then move, by 5.1 amu^½ Å in mass-weighted distance, and give 1.57 eV to phonons, so the emission peaks at 1.05 eV. Of that relaxation, 0.37 eV is the correction for the cell's size, mostly for the ions' polarisation beyond it. The motion and its forces are only those within the cell. By the forces that set off that motion, the phonons' mean energy is 55 meV, and so the Huang–Rhys factor is 28. That makes the band 0.69 eV wide at half its height in the cold, and 0.78 eV at 300 K. The two states' parabolas cross 0.18 eV up, which is the classical barrier to capture without light. Any error in HSE06's gap passes into these energies. Stiff modes rule the phonons' mean energy, so the Huang–Rhys factor is a lower bound. In our tests in GaN, this method's emission peaks were 0.15 to 0.9 eV too low.", "O₂ is taken as no richer than at 1000 K and 1 bar, and all else is at 0 K. No growth is in equilibrium with so unstable a crystal. Its own atoms' chemical potentials are on average 0.08 eV higher than those that are used, and one element's may be many times that, which would shift the formation energies, but not the levels.", "The level (+2/+1) lies inside r²SCAN's own valence band, and would leave the gap if it moved with that edge to HSE06's. Each charge's spin was chosen at a k-point that splits degenerate levels, and in PBEsol unless another came close there, so a higher one may be the true one. Only its likeliest places were calculated, so a lower one may have been missed. Only the nearest neighbours are listed, so longer bonds may be left out. HSE06 often makes so wide a gap too narrow, by a few tenths of an eV or, in the widest, by over 2 eV, so levels may lie further from one edge or both than is given, and one just inside the true gap may be missed. The edges' error also passes into the formation energies of charged states, and of those with a shallow or localised carrier.", "The remaining notes are on the crystal's structure and ground state.", "Another structure of this formula, one from the Materials Project in space group R-3, lies 65 meV per atom below the crystal."], "on_the_method": {"known_error": "This sort of defect wasn't checked systematically, but donors' levels deeper than 0.1 eV were 0.4 eV from measured ones on average, and anion vacancies' 0.6 eV; formation energies were 0.5 eV off for Schottky and Frenkel pairs, nearly all in halides, and a like calculation of neutral oxygen vacancies was 0.8 eV off."}}, "run_times": {"this_property": ["Our DFT code, r²SCAN single point (10 atoms, 98 k-points): 5 s on 4 vCPUs (Intel Xeon 6975P-C).", "Our DFT code, HSE06 single point (10 atoms, 98 k-points): 15 s on 16 vCPUs (AMD EPYC).", "Our DFT code, r²SCAN single point with band energies (10 atoms, 6×6×6 k-mesh, bands at 4 k-points): 7 s on 4 vCPUs (AMD EPYC).", "Our DFT code, r²SCAN DFPT Γ-point phonons, permittivity and Born charges with their ground state (10 atoms, 162 k-points, further k-points of its own for the field's response): 2.2 min on 4 vCPUs (AMD EPYC 7R43).", "pydefect, finite-size charge corrections, 16 runs: 2 to 3 s each on 4 vCPUs, summing to 33 s.", "Its runs, timed or not, include those on the perfect crystal, and any on an element, but not those behind its hull of competing phases."]}}